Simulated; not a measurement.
{"formula": "HgNpGe2O8", "space_group": "C2/m", "property": "relaxed structure and formation energy", "method": {"name": "r²SCAN", "program": "dft", "known_error": "On compounds of Pa to Cm in our tests, with or without rVV10, it missed over 50 measured formation enthalpies by 0.07 to 0.08 eV per atom and 147 volumes by 2.2% on average."}, "notes": ["A learned potential took the relaxation's first steps, and DFT finished it. No distortion of lower symmetry was looked for, except any that an order of spins or orbitals brings, so the crystal may be unstable against one.", "The values with spin–orbit coupling rest on a further run, with no atom moved and the spins started along c. All the others leave it out. With Pa to Cm we haven't tested the coupling's effect on the formation energy against measurement, and it can differ much between functionals and between programs.", "The hull is built from a list of measured and predicted phases of these elements, in the same method. Most of those were relaxed by a learned potential and then loosely by DFT, which in a few left the potential's cell as it was.", "In our tests the cohesive energies of Th to Cm missed by up to 1 eV per atom.", "A label such as O1 counts that element's sites, in the structure's order.", "Our list of phases has no other structure of this formula, so none was compared.", "A partly filled 5f shell has several states in r²SCAN, and a calculation can end in one that is up to 0.1 eV per atom above the lowest, with another gap and another ranking of the magnetic orders.", "The moments on neptunium are the spins alone, without the orbital moment, which opposes the spin and is usually as large or larger. The real moments on neptunium, and their order, may be quite different, or they may vanish.", "Neptunium has no stable isotope, so this crystal is radioactive.", "Its gap is called direct or indirect in the zone of the magnetic cell, which is twice as large as the crystal's primitive cell and folds its bands. r²SCAN puts the filled 5f levels of neptunium too high and the empty ones too low, so the real gap may be much wider than r²SCAN's, as it was by 1.5 to 2 eV in our tests of three dioxides.", "With spin–orbit coupling a gap in r²SCAN is usually too narrow, so it needn't be nearer the real one than the gap without.", "r²SCAN can choose the wrong magnetic order, or give one to a crystal that really has none."], "values": {"formation_energy_eV_per_atom": -1.871, "energy_above_hull_meV_per_atom": 99, "cohesive_energy_eV_per_atom": 4.81, "band_gap_eV": 1.78, "gap_is_direct": true, "least_direct_gap_eV": 1.78, "density_g_per_cm3": 5.89, "volume_Å3_per_atom": 16.71, "magnetic_order": "antiferromagnetic", "kind_of_order_is_decided_in_this_method": true, "net_moment_μB_per_formula_unit": 0.0, "formation_energy_with_spin_orbit_eV_per_atom": -1.896, "band_gap_with_spin_orbit_eV": 1.65, "dimensions_of_bonding": 3, "is_polar": false, "nearest_neighbours_Å": {"Ge–O": 1.72, "Hg–O": 1.99, "Np–O": 2.02}, "neighbours": {"Hg": "2 O at 1.99 Å (180° apart)", "Np": "6 O (2 at 2.02 and 4 at 2.08 Å) [NpO₆ octahedron]", "Ge": "4 O (1 at 1.72, 2 at 1.76 and 1 at 1.77 Å) [GeO₄ tetrahedron, angles 107 to 116°]", "O1": "1 Ge at 1.77 Å and 1 Np at 2.02 Å", "O2": "1 Ge at 1.72 Å and 1 Hg at 1.99 Å (Ge–O–Hg 125°)", "O3": "1 Ge at 1.76 Å and 1 Np at 2.08 Å"}, "shortest_distances_of_other_pairs_Å": {"Hg–Ge": 3.3, "Np–Ge": 3.6, "Hg–Np": 3.94}, "lowest_mixture_of_other_formulas": [{"formula": "GeO2", "space_group": "P4_2/mnm", "share_of_atoms": 0.5, "formation_energy_eV_per_atom": -1.818, "structure_is_from": "the Materials Project"}, {"formula": "HgNpO4", "space_group": "Cmmm", "share_of_atoms": 0.5, "formation_energy_eV_per_atom": -2.122, "structure_is_from": "our own calculations"}], "energy_above_that_mixture_meV_per_atom": 99}, "structure": {"cell": {"a": 8.972, "b": 5.765, "c": 7.879, "beta": 100.2}, "sites": [["Hg", "2a", 0, 0, 0], ["Np", "2c", 0, 0, 0.5], ["Ge", "4i", 0.3219, 0, 0.277], ["O", "4i", 0.2106, 0, 0.4412], ["O", "4i", 0.2245, 0, 0.0688], ["O", "8j", 0.0598, 0.2541, 0.6871]], "relaxed_in": "r²SCAN", "before_relaxation": {"source": "a calculated one from the Alexandria database", "space_group": "C2/m", "cell": {"a": 9.353, "b": 5.811, "c": 8.254, "beta": 102.18}, "sites": [["Hg", "2a", 0, 0, 0], ["Np", "2c", 0, 0, 0.5], ["Ge", "4i", 0.3116, 0, 0.2823], ["O", "4i", 0.1964, 0, 0.4292], ["O", "4i", 0.2199, 0, 0.0753], ["O", "8j", 0.0728, 0.254, 0.6773]]}}, "notes_on_the_results": {"notes": ["Through its 6 O, Np shares corners with 6 Ge. Through its 4 O, Ge shares corners with 3 Np. That count leaves out Hg.", "The formation energy is relative to solid Hg, α-Np, diamond Ge and O₂ molecules."]}, "run_times": {"relaxation_and_ground_state": ["The learned potential PET-OMat, first guess at the structure, which DFT may not use (12 atoms): 15 s on 4 vCPUs (Intel Xeon).", "r²SCAN single point, 8 runs: from 16 s (12 atoms, 48 k-points, light settings) to 66 s (12 atoms, 64 k-points, spin-polarised, light settings) on 4 vCPUs (Intel Xeon), summing to 6.3 min.", "r²SCAN single point, 12 runs (spin-polarised): from 9 s (24 atoms, 32 k-points, light settings) to 80 s (24 atoms, 120 k-points) on 16 vCPUs, summing to 6.0 min.", "r²SCAN relaxation, 2 runs (12 atoms, 48 k-points, spin-polarised): 14 s (2 steps) and 36 s (9 steps) on 16 vCPUs (Intel Xeon).", "r²SCAN single point with band energies, 3 runs (24 atoms, spin-polarised): from 25 s (16 k-points, bands at 12 k-points) to 2.6 min (120 k-points, bands at 112 k-points) on 16 vCPUs (Intel Xeon), summing to 4.4 min.", "r²SCAN+SOC single point with band energies, 2 runs (24 atoms, 16 k-points): 2.5 min (bands at 12 k-points) and 78 min (with a search for the band edges over many further k-points) on 16 vCPUs (Intel Xeon).", "Together these used 25 vCPU-hours."]}}